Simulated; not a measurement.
{"formula": "MgPt5P", "space_group": "P4/mmm", "property": "electric field gradients and quadrupole couplings", "method": {"name": "r²SCAN", "program": "dft", "known_error": "In our tests on 74 crystals, 83 quadrupole couplings of various elements lay typically 10% from the measured ones, and within 25% four times in five, though small ones can be far off."}, "notes": ["The gradients are for atoms at rest. Vzz is the tensor's principal value of largest size. A coupling is the size of eQVzz/h, for the isotope's tabulated quadrupole moment Q (Stone, IAEA, INDC(NDS)-0833, 2021). A site's number counts its element's sites in the structure's order.", "Spin–orbit coupling is left out, which can move the gradients at and beside Pt. In our tests it moved some heavy elements' by next to nothing, and Bi's in Bi₂Se₃ by over half."], "caution": "Some of these results are doubtful; see the notes after them.", "structure": {"cell": {"a": 3.909, "c": 6.96}, "sites": [["Mg", "1a", 0, 0, 0], ["Pt", "1c", 0.5, 0.5, 0], ["Pt", "4i", 0, 0.5, 0.2921], ["P", "1d", 0.5, 0.5, 0.5]], "relaxed_in": "r²SCAN", "starting_structure": "a calculated one from the Materials Project"}, "values": {"sites": {"Mg": {"Vzz_1e21_V_per_m2": 0.11, "asymmetry": 0.0, "Vzz_axis": "along c", "isotope": "25Mg", "quadrupole_coupling_size_MHz": 0.514, "highest_NQR_line_MHz": 0.154}, "Pt1": {"Vzz_1e21_V_per_m2": null}, "Pt2": {"Vzz_1e21_V_per_m2": null}, "P": {"Vzz_1e21_V_per_m2": 1.59, "asymmetry": 0.0}}}, "ground_state": {"method": "r²SCAN", "program": "dft", "energy_above_hull_meV_per_atom": 0, "magnetic_order": "none"}, "notes_on_the_results": {"notes": ["In 10²¹ V/m², Vzz comes out as −8.33 (asymmetry 0.00) at Pt1 and −1.95 (asymmetry 0.09) at Pt2. That isn't given as a value, since it's what is left of large parts that cancel, on which our codes have disagreed.", "At P, a coarser mesh of k-points may change the gradient by up to a quarter, or by 0.04 × 10²¹ V/m² where it is small."]}, "run_times": {"this_property": ["r²SCAN single point with electric field gradients (7 atoms, 3,600 k-points): 21 s on 16 vCPUs (AMD EPYC).", "r²SCAN single point with electric field gradients (7 atoms, 1,728 k-points): 13 s on 4 vCPUs (AMD EPYC).", "Together these used 6.5 vCPU-minutes."]}}